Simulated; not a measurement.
{"formula": "AgCrTiS4", "space_group": "I2_12_12_1", "property": "vacancy", "of": {"defect": "S vacancy", "site": ["S", "8d", 0.0031, 0.4764, 0.5114], "charge": 0}, "method": {"name": "r²SCAN supercell, relaxed in a fixed cell", "program": "dft", "known_error": "In 25 pure metals the vacancy's energy was 0.3 eV from the measured one on average and up to 1.1 eV off, and five vacancies other than O's in compounds with a gap were 0.2 to 1.1 eV too low; no alloy or metallic compound was checked, and of magnetic compounds only two oxides, whose O vacancies were 0.3 and 0.9 eV too high."}, "notes": ["It is in an antiferromagnetic supercell of 84 atoms that repeats every 10.3 Å.", "In the compound the chemical potential of S is at most its element's, and wherever it is lower, the vacancy costs less by as much.", "This functional tends to spread electrons that may really be localised, with a distortion and a deep level, and no starting structure was made to localise a single one.", "Only the neutral defect was calculated, though in a crystal with a gap a charged one may cost less.", "An element's sites are numbered in the order in which the structure lists them.", "The remaining notes are on the crystal's structure and ground state.", "r²SCAN can choose the wrong magnetic order, or give one to a crystal that really has none."], "caution": "Some of these results are doubtful; see the notes after them.", "values": {"formation_energy_with_its_atom_put_in_its_element_eV": 2.1, "the_same_with_no_atom_moved_eV": 3.46, "element_as": "orthorhombic S₈ (space group Fddd)", "change_of_net_moment_muB": 0.0}, "structure": {"cell": {"a": 7.219, "b": 7.321, "c": 10.19}, "sites": [["Ag", "4c", 0, 0.25, 0.1274], ["Cr", "4a", 0.4984, 0, 0.25], ["Ti", "4b", 0.25, 0.7665, 0], ["S", "8d", 0.0031, 0.4764, 0.5114], ["S", "8d", 0.2201, 0.2516, 0.7376]], "relaxed_in": "r²SCAN", "starting_structure": "a calculated one from the Materials Project"}, "ground_state": {"method": "r²SCAN", "program": "dft", "energy_above_hull_meV_per_atom": 4, "magnetic_order": "antiferromagnetic"}, "notes_on_the_results": {"notes": ["Of the sites that DFT relaxed, the cheapest is S1.", "Relaxing moves the nearest atoms: 2 Ti by 0.36 to 0.54 Å outwards; 1 Cr by 0.20 Å outwards; 1 Ag by 0.22 Å outwards.", "The crystal's gap in r²SCAN is 0.19 eV, and the vacancy leaves 2.0 electrons in the conduction band or near it. Electrons or holes crowd the band of so small a cell, and an estimate of that, 0.06 eV, has been taken off the energy. Even so, the vacancy's energy can lie 0.5 eV from a lone one's.", "A learned potential (PET-OMat) gave DFT its first guesses, and found no other low minimum by pushing the atoms around this vacancy. From the undistorted crystal, DFT reached the same energy. Also relaxed: S2, 0.29 eV higher (its largest move is Ti's 0.44 Å and its highest filled level lies about 0.3 eV above the valence band).", "The remaining notes are on the crystal's structure and ground state.", "Calculated moments can open a gap as narrow as this crystal's in one that is really a metal, as r²SCAN's do in TaSe₂, though a real gap may also be wider."]}, "run_times": {"this_property": ["The learned potential PET-OMat, relaxations of a supercell with a vacancy (83 atoms, 2 defect positions): 89 s on 16 vCPUs (Intel Xeon).", "r²SCAN relaxation in a fixed cell, 5 runs (8 k-points, spin-polarised): from 96 s (83 atoms, 7 steps) to 6.9 min (83 atoms, 12 steps) on 16 vCPUs, summing to 15 min.", "r²SCAN single point, 8 runs (spin-polarised): from 36 s (83 atoms, 8 k-points) to 3.4 min (83 atoms, 36 k-points) on 16 vCPUs, summing to 11 min.", "r²SCAN single point (28 atoms, 24 k-points, spin-polarised): 36 s on 4 vCPUs (AMD EPYC).", "Together these used 7.4 vCPU-hours.", "Its runs, timed or not, include those on the perfect crystal, but not any shared ones behind its element's energy."]}}